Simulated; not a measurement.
{"formula": "CsSrCuBr4", "space_group": "P2_1/m", "property": "electric field gradients and quadrupole couplings", "method": {"name": "r²SCAN+rVV10", "program": "dft", "known_error": "In our tests on 74 crystals, 83 quadrupole couplings of various elements lay typically 10% from the measured ones, and within 25% four times in five, though small ones can be far off."}, "notes": ["The gradients are for atoms at rest. Vzz is the tensor's principal value of largest size. A coupling is the size of eQVzz/h, for the isotope's tabulated quadrupole moment Q (Stone, IAEA, INDC(NDS)-0833, 2021). A site's number counts its element's sites in the structure's order.", "The remaining notes are on the crystal's structure and ground state.", "r²SCAN binds monovalent Cu in halides too weakly against divalent Cu and the metal, by 0.3 to 0.5 eV for each Cu atom in our tests against measurement. So it makes the real CuCl, CuBr and CuI unstable, and halides with less Cu too stable.", "r²SCAN+rVV10 puts Cu's and Ag's filled d levels too high, so such a compound's gap is typically 1 to 2 eV too narrow, and can close."], "caution": "Some of these results are doubtful; see the notes after them.", "structure": {"cell": {"a": 6.689, "b": 7.351, "c": 9.829, "beta": 111.9}, "sites": [["Cs", "2e", 0.2447, 0.25, 0.0592], ["Sr", "2e", 0.2287, 0.25, 0.5541], ["Cu", "2e", 0.793, 0.25, 0.6844], ["Br", "2e", 0.5724, 0.25, 0.4259], ["Br", "2e", 0.6148, 0.25, 0.8554], ["Br", "4f", 0.0373, 0.5107, 0.7186]], "relaxed_in": "r²SCAN+rVV10", "starting_structure": "a calculated one from the Alexandria database"}, "values": {"sites": {"Cs": {"Vzz_1e21_V_per_m2": -4.71, "asymmetry": 0.45, "isotope": "133Cs", "quadrupole_coupling_size_MHz": 0.391, "highest_NQR_line_MHz": 0.082}, "Sr": {"Vzz_1e21_V_per_m2": -4.25, "asymmetry": 0.84, "isotope": "87Sr", "quadrupole_coupling_size_MHz": 31.4, "highest_NQR_line_MHz": 4.92}, "Cu": {"Vzz_1e21_V_per_m2": 0.63, "asymmetry": 0.55, "Vzz_axis": "at 73° to its shortest bond (to Br)", "isotope": "63Cu", "quadrupole_coupling_size_MHz": 3.34, "highest_NQR_line_MHz": 1.75}, "Br1": {"Vzz_1e21_V_per_m2": 11.2, "asymmetry": 0.05, "isotope": "79Br", "quadrupole_coupling_size_MHz": 83.8, "highest_NQR_line_MHz": 41.9}, "Br2": {"Vzz_1e21_V_per_m2": 13.9, "asymmetry": 0.42, "isotope": "79Br", "quadrupole_coupling_size_MHz": 104, "highest_NQR_line_MHz": 53.5}, "Br3": {"Vzz_1e21_V_per_m2": 6.4, "asymmetry": 0.32, "isotope": "79Br", "quadrupole_coupling_size_MHz": 47.8, "highest_NQR_line_MHz": 24.3}}}, "ground_state": {"method": "r²SCAN+rVV10", "program": "dft", "energy_above_hull_meV_per_atom": 15, "magnetic_order": "none"}, "notes_on_the_results": {"notes": ["By Löwdin's projections, Cu's d orbitals hold 9.89 electrons, and dxy + dx²−y² − (dxz + dyz)/2 − dz² is 0.00, with z along the axis of Vzz. These counts move charge from anions to cations, so they compare only between sites with like neighbours, and to about 0.03 electron. A positive imbalance makes Vzz more positive, but uneven p orbitals, which aren't counted, often outweigh it.", "Where the asymmetry is near 1, Vzz's sign and axis say little."]}, "run_times": {"this_property": ["r²SCAN+rVV10 single point with electric field gradients (14 atoms, 90 k-points): 15 s on 16 vCPUs (Intel Xeon).", "r²SCAN+rVV10 single point (14 atoms, 90 k-points): 24 s on 16 vCPUs (Intel Xeon).", "Together these used 10 vCPU-minutes."]}}